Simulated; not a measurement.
{"formula": "InNbO4", "space_group": "Cmmm", "property": "lattice thermal conductivity", "of": {"temperature_K": 300}, "method": {"name": "harmonic phonons by finite displacements in r²SCAN", "program": "Our DFT code for the forces and phonopy 4.13 for the interpolation, with our own scripts for the force constants and sums", "known_error": "In our tests of r²SCAN, 11 of 136 crystals with a measured structure had an imaginary mode, and in 7 crystals whose lowest mode was at 20i to 73i cm⁻¹, VASP's lay within 9 cm⁻¹ of it."}, "notes": ["Wavevectors q are in the reciprocal axes of the conventional cell.", "The remaining notes are on the crystal's structure and ground state.", "The gap in r²SCAN is typically 20 to 30% too narrow, by our tests."], "caution": "Some of these results are doubtful; see the notes after them.", "structure": {"cell": {"a": 6.753, "b": 6.974, "c": 3.148}, "sites": [["In", "2a", 0, 0, 0], ["Nb", "2c", 0.5, 0, 0.5], ["O", "4h", 0.2106, 0, 0.5], ["O", "4i", 0, 0.3182, 0]], "relaxed_in": "r²SCAN", "starting_structure": "a calculated one from the Alexandria database"}, "values": {"conductivity_W_per_m_K": null}, "ground_state": {"method": "r²SCAN", "program": "our DFT code", "energy_above_hull_meV_per_atom": 55, "magnetic_order": "none"}, "notes_on_the_results": {"notes": ["No conductivity was calculated, since the Boltzmann equation needs every phonon to be real.", "There are imaginary modes at 6 of the 8 wavevectors that were calculated. The lowest calculated mode is 130i cm⁻¹ at q = (1, 0, 1/2). It has 71% of its kinetic energy on Nb and 29% on O, and moves the atoms mostly along b. Nb moves furthest. So the crystal would distort at 0 K, unless zero-point motion prevents it. Heat can make such a structure stable, which harmonic phonons can't show.", "The remaining notes are on the crystal's structure and ground state.", "The crystal lies 55 meV per atom above another structure of this formula, a measured one (COD 1524100) in space group P2/c."]}, "run_times": {"this_property": ["Our DFT code, r²SCAN single point, 32 runs: from 10 s (6 atoms, 256 k-points) to 26 s (12 atoms, 128 k-points) on 4 vCPUs (AMD EPYC), summing to 9.4 min.", "Our DFT code, r²SCAN single point, 12 runs (24 atoms, 64 k-points): 10 to 15 s each on 16 vCPUs (AMD EPYC), summing to 2.5 min.", "Our DFT code, r²SCAN DFPT permittivity and Born charges with their ground state (6 atoms, 192 k-points, further k-points of its own for the field's response): 20 s on 4 vCPUs (AMD EPYC).", "phonopy, phonon spectrum and thermal properties from given force constants (6 atoms): 2 s on 4 vCPUs (AMD EPYC).", "phonopy, phonon density of states from given force constants (6 atoms): 2 s on 4 vCPUs (AMD EPYC).", "Together these used 80 vCPU-minutes."]}}